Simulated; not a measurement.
{"formula": "AgCuCdSiS4", "space_group": "I-4", "property": "point defect", "of": {"defect": "Si vacancy"}, "method": {"name": "HSE06 supercell at one k-point, with the atoms held where r²SCAN left them after a search in PBEsol, and corrected for its size", "program": "VASP 6.6.1, with our DFT code for the band gap and the permittivities, and pydefect 0.10.1 for the correction", "known_error": "This sort of defect wasn't checked systematically, but donors' levels deeper than 0.1 eV were 0.3 eV from measured ones on average, and anion vacancies' 0.5 eV."}, "notes": ["Charges from +4 to −4 were calculated, in a supercell of 48 atoms whose images lie 10.3 Å apart. There, at one mean-value k-point, away from Γ, VASP relaxed 57 defect structures with PBEsol, and then, with r²SCAN, the best at each charge that the defect held. A relaxation stops, often at its first step in the second functional, once it is predicted to gain under 4 meV more in the first or 8 meV in the second, and that gain is counted. One that runs out of steps may have up to 50 meV left. The size correction (after Kumagai and Oba) uses a static permittivity of 8.5 to 9.9 by axis.", "The remaining notes are on the crystal's structure and ground state.", "r²SCAN puts Cu's and Ag's filled d levels too high, so such a compound's gap is typically 0.6 to 1.1 eV too narrow, and can close."], "caution": "Some of these results are doubtful; see the notes after them.", "structure": {"cell": {"a": 5.555, "c": 10.663}, "sites": [["Ag", "2a", 0, 0, 0], ["Cu", "2b", 0, 0, 0.5], ["Cd", "2c", 0, 0.5, 0.25], ["Si", "2d", 0, 0.5, 0.75], ["S", "8g", 0.1992, 0.2644, 0.6291]], "relaxed_in": "r²SCAN", "starting_structure": "a calculated one from the Open Quantum Materials Database"}, "values": {"host_band_gap_eV": 2.12, "stable_charges": null, "transition_levels": [{"charges": "+2/+1", "above_valence_band_eV": 0.9, "below_conduction_band_eV": 1.22}, {"charges": "+1/-1", "above_valence_band_eV": null, "below_conduction_band_eV": null}, {"charges": "-1/-2", "above_valence_band_eV": 1.18, "below_conduction_band_eV": 0.93}, {"charges": "-2/-3", "above_valence_band_eV": 1.66, "below_conduction_band_eV": 0.46}, {"charges": "-3/-4", "above_valence_band_eV": 2.1, "below_conduction_band_eV": 0.01}]}, "ground_state": {"method": "r²SCAN", "program": "our DFT code", "energy_above_hull_meV_per_atom": 11, "magnetic_order": "none"}, "notes_on_the_results": {"notes": ["VASP then ran HSE06 on eight of the defect's structures and on the perfect cell, with the atoms held. Those are the states that were stable in r²SCAN or might become so, and the hybrid hasn't tested any other charge. The valence-band top is the perfect cell's highest level, moved by r²SCAN's step from its k-point to the true top, and the gap of 2.1 eV is HSE06's by our DFT code.", "At a charge of 0 it was run only without spin, between two states that have spin. So a lower state there may have been missed, and the level that skips it isn't settled.", "As the Fermi level rises through the gap, the defect's charge seems to go from +2 to +1, then −1, then −2, then −3, then −4. (+2/+1) lies 0.90 eV above the valence-band top and 1.22 eV below the conduction-band bottom. (+1/−1) isn't settled, and came out 1.14 eV above the valence-band top and 0.98 eV below the conduction-band bottom. It takes more than one electron at once, but there the charge 0 lies 0.09 eV higher, so near that a negative U isn't shown. (−1/−2) lies 1.18 eV above the valence-band top and 0.93 eV below the conduction-band bottom. (−2/−3) lies 1.66 eV above the valence-band top and 0.46 eV below the conduction-band bottom. (−3/−4) lies 2.10 eV above the valence-band top and 0.01 eV below the conduction-band bottom.", "Counting from the valence-band top, the study from r²SCAN's energies, in the same gap, has (+2/0) at 0.71 eV; (0/−1) at 0.87 eV; (−1/−2) at 1.38 eV; (−2/−3) at 1.88 eV.", "At a charge of −4, its 4 nearest S (at first 2.14 Å away) move by under 0.05 Å on average. At a charge of −3, with one unpaired electron and 47% of the atoms' spin on one S and one Cu, its 4 nearest S (at first 2.14 Å away) move by under 0.05 Å on average. At a charge of −2, with two unpaired electrons and 62% of the atoms' spin on three S and two Cu, its 4 nearest S (at first 2.14 Å away) move by under 0.05 Å on average. At a charge of −1, with one unpaired electron and 75% of the atoms' spin on three Cu and four S, its 4 nearest S (at first 2.14 Å away) move by under 0.05 Å on average. At a charge of +1, with one unpaired electron and 76% of the atoms' spin on four S, one S atom nearby moves 2.3 Å, into the empty site, and then has 3 S at 2.19 to 2.30 Å.", "At a charge of −2 or above, the vacancy's holes can bond the anions around it in many ways. So further starting structures brought those anions together, or moved one towards the empty site. The most promising new structures, if any, were also relaxed in r²SCAN, and count where it finds them clearly lower. A still lower one isn't ruled out. That near the conduction-band bottom, and at so high a charge, (−3/−4) may not lie in the gap at all, given the error of the correction for the cell's size.", "Each charge's spin was chosen at a k-point that splits degenerate levels, and in PBEsol unless another came close there, so a higher one may be the true one. At a charge of +1 it has in effect become S on Si's site beside a vacancy of S. No barrier to that change was calculated, so a plain vacancy may persist, with other levels. Only the nearest neighbours are listed, so longer bonds may be left out.", "In r²SCAN another spin lay about as low at a charge of −2. The hybrid wasn't run with that spin, so such a charge may be more stable than it seems here."]}, "run_times": {"this_property": ["Our DFT code, r²SCAN single point (8 atoms, 4×4×4 k-mesh): 8 s on 4 vCPUs (AMD EPYC).", "Our DFT code, HSE06 single point with band energies (8 atoms, 5×5×5 k-mesh, bands at 1 k-point): 57 s on 16 vCPUs (AMD EPYC).", "Our DFT code, r²SCAN single point with band energies (8 atoms, 128 k-points, bands at 4 k-points): 10 s on 4 vCPUs (AMD EPYC).", "Our DFT code, r²SCAN DFPT Γ-point phonons, permittivity and Born charges with their ground state (8 atoms, 128 k-points, further k-points of its own for the field's response): 43 s on 16 vCPUs (AMD EPYC).", "pydefect, finite-size charge corrections, 69 runs: 2 to 4 s each on 4 vCPUs, summing to 3.0 min.", "Its runs, timed or not, include those on the perfect crystal, and the semilocal search for the defect's structures."]}}